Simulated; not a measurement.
{"formula": "Ra2MnPuO6", "space_group": "Fmmm", "property": "magnetic ground state among collinear orders", "method": {"name": "r²SCAN+U (U = 1.7 eV on Mn)", "program": "dft", "known_error": "On oxides and halides with a U in our tests, it told rightly whether a magnet has a net moment or is an antiferromagnet in 158 of 184, missed measured ordered moments by 0.3 μB on average, and gave an order to 10 of 11 that really have none."}, "notes": ["The moments are spins alone, and a site's is that within a sphere whose radius is about 0.4 of its atom's shortest bond.", "A label such as O3 counts that element's sites, in the structure's order.", "The values with spin–orbit coupling rest on a further run, with no atom moved and the spins started along c. All the others leave it out. A small change in an actinide's spin doesn't show that the coupling matters little.", "Nearly all the compounds of Ra from which the hull is built are copies of like elements' compounds, so a missing competing phase is likelier than usual.", "A partly filled 5f shell has several states in r²SCAN, and a calculation can end in one that is up to 0.1 eV per atom above the lowest, with another gap and another ranking of the magnetic orders. An order of the 5f electrons can distort a crystal far more here than it really does: in our tests it strained a cubic one by 3.5%.", "The moments on plutonium are the spins alone, without the orbital moment, which opposes the spin and is usually as large or larger. The real moments on plutonium, and their order, may be quite different, or they may vanish.", "The fillings of the 5f orbitals in these states weren't compared, so some of the difference between them may not be a coupling of the spins.", "r²SCAN puts the filled 5f levels of plutonium too high and the empty ones too low, so the real gap may be much wider than r²SCAN's, as it was by 1.5 to 2 eV in our tests of three dioxides.", "With spin–orbit coupling a gap in r²SCAN+U is usually too narrow, so it needn't be nearer the real one than the gap without."], "caution": "Some of these results are doubtful; see the notes after them.", "values": {"magnetic_order": "antiferromagnetic", "kind_of_order_is_decided_in_this_method": true, "net_moment_μB_per_formula_unit": 0.0, "site_moments_μB": {"Mn": [3.3, -3.3], "Pu": [2.79, -2.79], "O3": [0.13, -0.13]}, "with_spin_orbit": {"sizes_of_spin_moments_μB": {"Mn": 3.3, "Pu": 2.65}}, "without_it_on_the_same_k_points": {"sizes_of_spin_moments_μB": {"Mn": 3.3, "Pu": 2.79}}, "list_of_orders_from_another_structure_or_filling": [{"order": "spins opposed in all of the Mn–Pu pairs at 4.20 Å and none at 4.23 Å", "energy_meV_per_magnetic_atom": -30}, {"order": "parallel spins", "energy_meV_per_magnetic_atom": 0}, {"order": "the ground state's order (spins opposed in all of the Mn–Pu pairs at 4.20 Å and half at 4.23 Å)", "energy_meV_per_magnetic_atom": 5.5}, {"order": "spins opposed in half of the Mn–Pu pairs at 4.20 Å and half at 4.23 Å", "energy_meV_per_magnetic_atom": 36}, {"order": "Mn opposed to Pu (spins opposed in all of the Mn–Pu pairs at 4.20 Å and all at 4.23 Å)", "energy_meV_per_magnetic_atom": 82}]}, "structure": {"cell": {"a": 8.325, "b": 8.383, "c": 8.719}, "sites": [["Ra", "8f", 0.25, 0.25, 0.25], ["Mn", "4a", 0, 0, 0], ["Pu", "4b", 0, 0, 0.5], ["O", "8g", 0.2352, 0, 0], ["O", "8h", 0, 0.2304, 0], ["O", "8i", 0, 0, 0.2713]], "relaxed_in": "r²SCAN+U (U = 1.7 eV on Mn)", "starting_structure": "a guess, made by putting other elements into another crystal's structure, with its cell estimated from like compounds, by learned potentials and a fit to DFT's volumes"}, "ground_state": {"method": "r²SCAN+U", "program": "dft", "energy_above_hull_meV_per_atom": 17}, "notes_on_the_results": {"notes": ["By their coarse meshes of k-points, the list's energies can be several meV off.", "The runs in the list of orders had another structure, spin state or filling of the orbitals than the ground state, so their energies don't measure the coupling of its spins.", "The crystal's structure is within 0.1 Å of space group I4/mmm.", "The crystal's relaxation began in space group Fm-3m with 10 atoms in the primitive cell, and didn't keep that symmetry.", "Spins are opposed in all of the Mn–Pu pairs at 4.16 Å and in all at 4.19 Å. The spins form alternating (110) layers, 3.0 Å apart. The pairs that O bridges at over 140° are Mn–O–Pu at 4.16 Å (180°) and 4.19 Å (180°), all opposed; and Mn–O–Pu at 4.36 Å (180°), all parallel.", "This is the lowest state found from seven collinear starts. The list's distances and energies, per Mn or Pu atom, are from rougher runs with fewer k-points, on the structure to which parallel spins first relaxed. With the two compared states relaxed and with the full k-points, this state lies 21 meV per Mn or Pu atom below parallel spins. The order that is lowest in the list ends 71 meV per Mn or Pu atom above this one. It seems to lack the change of structure that this one has. So that difference may be no coupling of the spins, and the pattern of the opposed spins is in doubt. The list leaves out further states, from +36 up.", "This order ends lower than in the list, after a relaxation that strains the crystal by up to 3.0% and shifts atoms by up to 0.16 Å.", "Parallel spins gain 80 meV per Mn or Pu atom by a distortion that changes the crystal's symmetry, to which an opposed order led, and the comparison allows for that. Much of that gain may come from another filling of the f orbitals, and not from the atoms' moves.", "The electrons with a U may settle in several states, and this is the lowest that a search found in this cell. The orbitals with a U have less symmetry than the starting structure, and the atoms were free to follow."]}}